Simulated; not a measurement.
{"formula": "SrCd2Sb2", "space_group": "P-3m1", "property": "relaxed structure and ground state", "method": {"name": "vdW-DF3-opt2", "program": "VASP 6.6.1", "in_general": "The crystal is relaxed with density functional theory in VASP, a plane-wave PAW code, using vdW-DF3-opt2, a nonlocal van der Waals functional, with spin. DFT starts from a learned potential's guess (PET-MAD or PET-OMat) where that lies near the starting structure, and from the starting structure too where the guess goes far. A few collinear magnetic orders are tried wherever a moment survives, and the relaxation keeps the starting symmetry unless such an order lowers it. All this is at 0 K, for perfectly ordered crystals, without zero-point energy, spin–orbit coupling or a Hubbard U. VASP gives the energies, forces and stresses, and our own optimiser moves the atoms and the cell, with the stress corrected for the finite cutoff."}, "values": {"volume_Å3_per_atom": 30.25, "density_g_per_cm3": 6.1, "formation_energy_eV_per_atom": -0.515, "band_gap_eV": 0.0, "magnetic_order": "none"}, "structure": {"cell": {"a": 4.741, "c": 7.769}, "sites": [["Sr", "1a", 0, 0, 0], ["Cd", "2d", "1/3", "2/3", 0.3681], ["Sb", "2d", "1/3", "2/3", 0.7524]], "relaxed_in": "vdW-DF3-opt2", "starting_structure": "a measured one from the Crystallography Open Database", "before_relaxation": {"space_group": "P-3m1", "cell": {"a": 4.709, "c": 7.822}, "sites": [["Sr", "1a", 0, 0, 0], ["Cd", "2d", "1/3", "2/3", 0.3692], ["Sb", "2d", "1/3", "2/3", 0.7492]]}}, "measured": ["Measured at an unlisted temperature: a = 4.709 Å and c = 7.822 Å (Zeitschrift für Naturforschung B 33, 382, 1978; COD 7221362). The relaxed volume is 0.7% larger. In the measured cell, the relaxed fractional coordinates put every atom within 0.03 Å of its measured place."], "notes_on_the_results": {"notes": ["Relaxed SrCd₂Sb₂: space group P-3m1, 5 atoms in the primitive cell, 30.25 Å³ per atom, 6.10 g/cm³", "Neighbours: Sr has 6 Sb at 3.35 Å and 6 Cd at 3.96 Å. Cd has 4 Sb (3 at 2.89 and 1 at 2.99 Å), 3 Cd at 3.42 Å and 3 Sr at 3.96 Å. Sb has 4 Cd (3 at 2.89 and 1 at 2.99 Å) and 3 Sr at 3.35 Å.", "Formation energy: −0.515 eV per atom, from fcc Sr (space group Fm-3m), hcp Cd (space group P6_3/mmc) and rhombohedral Sb (space group R-3m).", "Magnetism: no moments. No lower state came from starting with parallel spins.", "Band gap (vdW-DF3-opt2): none, as the valence and conduction bands overlap, by at least 0.07 eV. The density of states at the Fermi level, averaged over about 0.1 eV, is under 0.02 per eV per atom."]}, "run_times": {"this_calculation": ["VASP, vdW-DF3-opt2 single point, 4 runs (5 atoms): from 33 s (196 k-points, light settings) to 69 s (196 k-points, spin-polarised, light settings) on 16 vCPUs, summing to 3.4 min.", "The learned potential PET-OMat, finite-difference Hessian to precondition DFT's relaxation, 2 runs (5 atoms): 9 s each on 4 vCPUs (AMD EPYC).", "VASP, vdW-DF3-opt2 relaxation, 2 runs (5 atoms): 93 s (75 k-points, 4 steps) and 1.7 min (196 k-points, 3 steps) on 16 vCPUs (Intel Xeon).", "VASP, vdW-DF3-opt2 single point with band energies (5 atoms, 375 k-points, bands at 492 k-points): 3.3 min on 16 vCPUs (AMD EPYC).", "Together these used 2.7 vCPU-hours."]}}